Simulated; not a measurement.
{"property": "migration barrier of a dopant or an impurity", "host": "Sc2O3", "host_structure": "bixbyite", "guest": "Cu", "defect": "interstitial Cu", "charge": 2, "unpaired_electrons": 1, "choice_of_charge": "A rough first look in r²SCAN tried the charges +2, +1 and 0. This one was taken as the lowest of those over part of the gap. It needn't be the stable one at a given Fermi level.", "definition": "The highest point of the lowest path that was found on which the guest can travel without end in at least one direction, counted from the defect's lowest form (a form is a relaxed local minimum), at a fixed charge and spin. As for diffusion in equilibrium, the path needn't pass through that form, though a guest that starts there has to get out of it first. The guest may take a host atom's site while that atom stays beside it (within 3.3 Å for the lowest form, unless the path has a lower one, and about 4.7 Å on the way, or 0.3 Å more in the larger cell). It leaves out the energy to form the defect, and any trapping at others.", "method": "Plane-wave PAW DFT in our DFT code, on the host's r²SCAN lattice, with the supercell fixed and all atoms free. Forms were relaxed from many starts and joined by climbing-image elastic bands, in r²SCAN at 420 eV, in 80 sites with one mean-value k-point. The search then went on from its low forms and hops in 320 sites with the Γ point. In all it took 119 relaxations and 48 bands in r²SCAN. r²SCAN's barrier is from single points on the deciding structures, at 520 eV with one mean-value k-point. HSE06's adds to each of those the change from r²SCAN to HSE06 in the 80-site cell, where both relaxed the forms and the bands. HSE06 had no search of its own. The number of unpaired electrons was held, and a path on which it changes could be lower. A charged cell has a uniform background, and no correction, which would nearly cancel in a barrier. There is no zero-point, thermal, spin–orbit or added dispersion term.", "known_errors": "Against measured barriers of interstitials, r²SCAN missed 13 in covalent semiconductors, mostly silicon, by 0.11 eV on average (at worst 0.75 too low); 5 of H, Li and He in TiO₂, SnO₂ and In₂O₃ by 0.42 eV on average (at worst 1.15 too low); and 10 loosely measured ones, most in nitrides, by 0.43 eV on average (at worst 1.15 too low). HSE06 did about as well. None was of a halogen or in HfO₂, ZrO₂ or Al₂O₃, and a measured barrier can include trapping or be along a harder direction. The search can miss a lower form or path. A second one, with other random starts and twice the effort, moved 3 of 97 barriers by over 0.1 eV. VASP, on the same structures, came within 0.02 eV of 18 r²SCAN barriers of closed-shell defects in hosts with a gap, on average, and 0.11 at worst.", "migration_barrier_eV": {"r2SCAN": 0.68, "HSE06": 0.79}, "r2SCAN_barrier_is_for_travel": "in all three dimensions", "directions": {"about": "These are r²SCAN's as relaxed, and those by extent count from form A. Directions and planes are in the conventional cell, and stand for their equivalents, which together may span more dimensions than one path does. All but the lowest had a lighter search, and so are upper bounds.", "r2SCAN_barriers_by_extent_of_travel_eV": {"in all three dimensions": 0.68}}, "path": {"about": "Structures and energies here are r²SCAN's as relaxed, before the final single points, and energies count from form A. A letter stands for all of a form's copies by symmetry, and a hop may be taken either way. Up to five of the lowest forms are listed, with those on the path. Other atoms than those named may lie well off their sites.", "forms": {"A": {"r2SCAN_energy_eV": 0.0, "is": "Cu between the sites. Nearest to the guest are 4 O at 2.02 Å and 2 O at 2.24 to 2.25 Å."}, "B": {"r2SCAN_energy_eV": 0.03, "is": "Cu between the sites. Nearest to the guest are 5 O at 1.99 to 2.17 Å and 1 O at 2.37 Å."}, "C": {"r2SCAN_energy_eV": 0.42, "is": "Cu between the sites. Nearest to the guest are 5 O at 1.86 to 2.16 Å."}, "D": {"r2SCAN_energy_eV": 0.65, "is": "Cu between the sites, with a displaced Sc atom 2.7 Å from it. Nearest to the guest are 3 O at 1.85 to 1.90 Å."}, "E": {"r2SCAN_energy_eV": 0.85, "is": "Cu 0.8 Å from a site of Sc, with a displaced Sc atom 2.7 Å from it. Nearest to the guest are 4 O at 1.91 to 2.05 Å."}}, "hops": [{"hop": 1, "between": ["B", "C"], "largest_moves": "Cu by 2.0 Å", "r2SCAN_energies_along_it_eV": [0.03, 0.3, 0.68, 0.52, 0.42, 0.42], "is_the_highest": true, "its_moments_or_occupations_change_on_the_way": true}], "a_sequence_of_hops_that_repeats": [1, 1], "at_the_highest_saddle": "Nearest to the guest are 3 O at 1.81 to 1.87 Å.", "r2SCAN_top_of_the_lowest_path_found_that_passes_through_A_as_relaxed_eV": 1.1}, "r2SCAN_as_relaxed_by_sites_in_the_supercell_eV": {"80": 0.75, "320": 0.68, "80, for the larger cell's form and saddle": 0.74}, "structures": {"about": "The cells are the host's r²SCAN ones. The atoms are those within 4.5 Å of the guest, in Å from it, as r²SCAN relaxed them. The saddle needn't lie beside the lowest form.", "space_group": "Ia-3 (206)", "conventional_cell_ang": [[9.835, 0.0, 0.0], [0.0, 9.835, 0.0], [0.0, 0.0, 9.835]], "supercell_ang": [[-9.835, 9.835, 9.835], [9.835, -9.835, 9.835], [9.835, 9.835, -9.835]], "lowest_form": ["Cu 0.00 0.00 0.00", "O -0.95 1.37 -1.13", "O 0.95 -1.37 1.14", "O 1.11 -0.95 -1.40", "O -1.11 0.95 1.40", "O -1.54 -1.22 -1.08", "O 1.54 1.22 1.08", "Sc -2.62 0.31 -0.03", "Sc 2.62 -0.31 0.04", "Sc -0.04 -2.61 -0.38", "Sc 0.05 2.61 0.38", "Sc -0.37 -0.03 -2.63", "Sc 0.37 0.03 2.64", "O -1.06 -3.42 1.17", "O 1.06 3.42 -1.17", "O 1.17 1.05 -3.42", "O -1.17 -1.05 3.43", "O -3.42 -1.18 1.07", "O 3.42 1.18 -1.06", "O 1.52 -3.74 -1.08", "O -1.52 3.74 1.08", "O -3.75 1.08 -1.55", "O 3.75 -1.08 1.55", "O -1.09 -1.55 -3.79", "O 1.09 1.55 3.79", "Sc -2.46 -2.46 2.47", "Sc 2.47 2.46 -2.47", "Sc 2.48 -2.47 -2.47", "Sc -2.48 2.47 2.47", "Sc -2.47 2.48 -2.49", "O -3.85 1.51 1.16", "O 3.85 -1.51 -1.16", "Sc 2.47 -2.48 2.49", "Sc -2.49 -2.49 -2.48", "Sc 2.49 2.49 2.48", "O -1.53 1.17 -3.87", "O 1.53 -1.17 3.87", "O -1.19 -3.90 -1.53", "O 1.19 3.90 1.53"], "highest_saddle": ["Cu 0.00 0.00 0.00", "O -1.62 -0.77 -0.20", "O 0.83 1.58 -0.44", "O 0.32 -0.66 1.72", "Sc -0.82 0.91 -2.15", "Sc 2.09 0.74 1.23", "Sc -0.67 -2.41 0.82", "O 0.58 -0.62 -2.54", "O -1.89 2.02 -0.79", "Sc -0.60 2.79 0.77", "O 2.92 -0.27 -0.36", "O 0.66 -2.89 -0.75", "O 0.73 2.03 2.25", "O -1.97 1.59 1.91", "Sc -3.13 0.67 0.43", "Sc 2.18 -1.80 -1.67", "Sc -0.61 0.68 3.25", "O -2.10 -0.33 -3.02", "Sc -2.75 -1.88 -1.70", "O 0.39 2.04 -3.20", "O 3.03 -0.72 2.32", "Sc 1.55 3.18 -1.73", "O 0.77 -3.37 1.96", "O -2.03 -3.41 -0.40", "Sc 1.52 -1.86 3.24", "O -1.93 -2.95 2.33", "O 0.35 4.26 -0.32", "Sc 1.88 0.65 -3.81", "O -4.22 -0.74 -0.75", "O 3.48 1.98 1.89", "Sc -0.63 -1.49 -4.17", "O 3.35 -2.96 -0.30"]}, "warnings_in_any_run_including_those_set_aside": {"cutoff_below_recommended": "The cutoff of 420 eV is below the recommended 500 eV.", "lost_moment": "An atom or the cell lost its initial magnetic moment.", "changed_spin": "The magnetic moment of an atom or the cell changed by 0.4 Bohr magnetons between two SCF runs.", "changed_orbitals": "An atom's p, d or f electrons moved to other orbitals or atoms between two SCF runs.", "neb_electronic_states": "The barrier may be based on energies from two different electronic states.", "neb_end_point": "The last end point is at least 0.613 eV higher than another geometry on the same side of the energy maximum, so the barrier from this end point is underestimated."}, "run_times": ["a first look at one charge, with several r²SCAN relaxations side by side, in our DFT code (81 atoms): 332 s on 16 vCPUs (AMD EPYC).", "a stretch of the search, which is many r²SCAN relaxations and elastic bands, in our DFT code, 3 runs (81 atoms): 1,253 to 6,911 s each on 16 vCPUs (AMD EPYC, Intel Xeon).", "r²SCAN single point, in our DFT code, 2 runs (81 atoms): 21 to 22 s each on 16 vCPUs (AMD EPYC).", "a stretch of the search, which is many r²SCAN relaxations and elastic bands, in our DFT code (321 atoms): 3,333 s on 32 vCPUs (AMD EPYC).", "r²SCAN single point, at the higher cutoff and on the finer mesh, in our DFT code, 3 runs (321 atoms): 389 to 487 s each on 16 vCPUs (AMD EPYC).", "relaxations in r²SCAN and then in HSE06, in our DFT code, 2 runs (81 atoms): 154 to 213 s each on 16 vCPUs (AMD EPYC).", "elastic bands in r²SCAN and then in HSE06, with their ends' relaxations, in our DFT code (81 atoms): 1,093 s on 16 vCPUs (AMD EPYC).", "HSE06 single point, in our DFT code (81 atoms): 131 s on 16 vCPUs (AMD EPYC)."]}